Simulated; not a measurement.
{"stack_from_the_bottom_up": "Cu(111) | Y-terminated YSi(010)", "subject": "The electrical resistance and the adhesion of a clean, sharp join of two conductors, as at the floor of a via in a chip's wiring.", "series": ["Sharp joins with Cu(111) (what changes is the other conductor, and with it the match of the lattices)", "Sharp joins with Y-terminated YSi(010) (what changes is the other conductor, and with it the match of the lattices)"], "method": {"structure": "Plane-wave PAW r²SCAN in our DFT code, at 0 K, with a smooth cutoff centred on 450 eV and no spin–orbit coupling. The slab has 51 atoms and 33 Å², with vacuum beyond it and a dipole correction. Its crystals share one plane lattice, at which each bulk was relaxed along the normal. Each lead's outer planes keep that bulk's spacing, and the upper ones move as one block. The rest was relaxed with 24 k-points in the plane and 0.2 eV of Gaussian smearing, without spin.", "search": "The learned potentials PET-MAD-XS and PET-MAD proposed forms, in 360 relaxations and short anneals. Those varied each crystal's translation and twin, and the number of each lead's atoms at its face (by whole formula units), which come from or go to its bulk. 2 of 2 independent searches ended within 0.01 J/m² of PET-MAD's lowest. r²SCAN relaxed 6 forms, and the lowest that kept both leads' crystals whole is given, whose start PET-MAD had put 0.04 J/m² over its own. The faces, their terminations and orientation, and the repeat were chosen, and not searched. The interfaces were kept sharp, so mixing and reaction weren't tried.", "resistance": "Landauer transmission at zero bias between two semi-infinite perfect crystals, from plane-wave PAW DFT in our DFT code, in r²SCAN, PBEsol and LAK (the meta-GGA of Lebeda, Aschebrock and Kümmel), all on one structure. The junction's potential comes from a slab of 101 atoms, with about 15 Å or more of each crystal, k-points that span 38 Å or more, a Gaussian smearing of 0.1 eV and no search for lower electronic states. Each crystal's potential comes from a bulk run of its own. The plane waves fade out smoothly around 450 eV in r²SCAN, 360 eV in PBEsol and 570 eV in LAK. The conductance per area, G, is averaged over the electrons' energies at 300 K, with the atoms at rest, and is summed over 1,273 inequivalent k-points in r²SCAN, which the program refined. With G₁ and G₂ the perfect crystals' ballistic conductances, the specific resistance is 1/G − (1/G₁ + 1/G₂)/2, a formula that takes the arriving electrons' directions to be randomised. 1 fΩ m² is 10⁻¹⁵ Ω m².", "adhesion": "The work of adhesion parts two materials. A bare lead is left with a perfect, pure face, for which any atoms come from or go to its bulk. Each half keeps the stack's plane lattice, and was shaken and relaxed by r²SCAN, with no search for reconstructions. The energies are single points with 54 k-points and 0.15 eV of smearing, extrapolated to none, each with a search for lower electronic states, which tries other magnetic orders in r²SCAN only. PBEsol and RPBE use r²SCAN's structures, scaled evenly to their own mean volume of the two leads."}, "checks_and_errors": {"resistance": "This method missed its lab check. On sharp joins of 27 pairs of elemental metals, the main method differed from the resistances measured in cold, mostly sputtered multilayers by a factor of 1.8 on average, with 16 too high, and several off by over threefold. A magnet counted by a quarter of the sum of its two spins' resistances. Without the 4 pairs that mix most in those samples the mean factor was 1.6. Where two pairs' measurements differ by over 75%, it ordered them rightly 83% of the time. Through a layer of h-BN it was many orders of magnitude under the one measurement, whose transferred sheet may not have been in clean contact. We found no usable measurement for a conducting liner, a residue or a compound's join. As a second code, SIESTA with TBtrans repeated 88 of our smaller junctions in PBEsol, on the same structures and by the same formula. Of those, 53 had a liner or residue, and 81 were drawn at random. It gave no result on 2 more. It hadn't finished 2 more. Our DFT code's whole resistance differed from SIESTA's by a median 1.9%, and by at most 17%.", "adhesion": "Works of adhesion missed our lab check, on 12 similar pairs, nearly all with Cu. Clean cells at 0 K differed from the measurements, most of which were made hot, by 99% of their size on average (10 too high).", "our_tests_of_these_stacks": "In 12 stacks, longer leads with refined k-points moved the resistance by under 4%, but by 9% through graphene. In eight, denser k-points moved the work by under 1%. Relaxing 4 Å more of each lead moved the work by up to 3%, and the resistance by up to 4% in six joins and by 5, 9 and 21% through three crystalline films. In 12 joins drawn at random, a search of twice the effort from another seed found a form over 0.01 J/m² lower once, by 0.02 J/m². Another orientation can change both values far more. ", "limits": "A real join is often rough, mixed or contaminated. A small repeat has no widely spaced misfit dislocations, and fixes the crystals' orientation and strain."}, "layers_in_r²SCAN": {"lower Cu": {"crystal": "fcc", "surface_cells": 6, "principal_strains_in_the_plane_percent": [0.6, -1.1], "strain_along_the_normal_percent": 0.2}, "upper YSi": {"crystal": "CrB type", "axes_of_its_indices_A": [4.3, 10.6, 3.8], "surface_cells": 2, "principal_strains_in_the_plane_percent": [1.1, -0.6], "strain_along_the_normal_percent": -0.2, "least_angle_between_its_closest_rows_and_those_of_the_crystal_below_deg": 0}, "atoms_added_to_the_lower_and_the_upper_lead's_perfect_face": [-3, 0]}, "resistance": {"by_method": {"r²SCAN": {"specific_resistance_fOhm_m2": 3.48, "conductance_per_fOhm_m2": 0.1747, "perfect_crystal's_ballistic_conductance_per_fOhm_m2": {"lower Cu": 1.12, "upper YSi": 0.278}, "percent_of_channels_reflected": {"lower Cu": 84.4, "upper YSi": 37.1}, "percent_that_must_reflect_for_want_of_a_channel_at_the_same_wavevector_of_this_cell": {"lower Cu": 75.0, "upper YSi": 0.0}, "program's_estimate_of_the_k_sum's_error_in_the_conductance_percent": 0.8}, "PBEsol": {"specific_resistance_fOhm_m2": 3.33, "conductance_per_fOhm_m2": 0.1812, "perfect_crystal's_ballistic_conductance_per_fOhm_m2": {"lower Cu": 1.12, "upper YSi": 0.287}, "percent_of_channels_reflected": {"lower Cu": 83.8, "upper YSi": 36.9}, "percent_that_must_reflect_for_want_of_a_channel_at_the_same_wavevector_of_this_cell": {"lower Cu": 74.0, "upper YSi": 0.0}, "program's_estimate_of_the_k_sum's_error_in_the_conductance_percent": 0.8}, "LAK": {"specific_resistance_fOhm_m2": 3.47, "conductance_per_fOhm_m2": 0.1751, "perfect_crystal's_ballistic_conductance_per_fOhm_m2": {"lower Cu": 1.12, "upper YSi": 0.28}, "percent_of_channels_reflected": {"lower Cu": 84.3, "upper YSi": 37.4}, "percent_that_must_reflect_for_want_of_a_channel_at_the_same_wavevector_of_this_cell": {"lower Cu": 75.0, "upper YSi": 1.0}, "change_in_the_resistance_on_every_other_k_point_percent": -4.9}}, "range_across_methods_as_percent_of_their_mean": 4.3, "what_it_adds_to_a_via_of_10_by_10_nm_in_r²SCAN_ohm": 34.8, "specific_resistance_if_the_join_scattered_every_electron_at_random_from_r²SCAN's_leads_fOhm_m2": 2.25}, "adhesion": {"lower Cu | upper YSi": {"work_of_adhesion_J_m2": {"r²SCAN": 2.01, "PBEsol": 2.14, "RPBE": 1.56}, "work_functions_of_the_parted_faces_in_r²SCAN_eV": {"lower half": 4.85, "upper half": 2.33}}}, "bonds_and_charges_in_r²SCAN": {"lower Cu | upper YSi": {"spacing_of_the_two_first_layers_A": 1.44, "their_ranges_of_heights_A": [0.13, 0.0], "pairs_of_the_two_materials": {"Cu-Si": {"shortest_A": 2.29, "within_2.92_A": {"per_nm2": 9.1, "mean_A": 2.41}}, "Cu-Y": {"shortest_A": 2.74, "within_3.32_A": {"per_nm2": 30.2, "mean_A": 3.0}}}, "atoms_at_the_interface": {"lower Cu": {"Cu": {"atoms": 3, "mean_bader_charge_e": -0.37}}, "upper YSi": {"Y": {"atoms": 2, "mean_bader_charge_e": 1.62}}}}, "the leads' deeper relaxed planes": {"lower Cu": {"Cu": {"atoms": 12, "mean_bader_charge_e": -0.03}}, "upper YSi": {"Si": {"atoms": 4, "mean_bader_charge_e": -1.48}, "Y": {"atoms": 4, "mean_bader_charge_e": 1.52}}}, "net_bader_charge_e_per_nm2": {"lower Cu": -4.4, "upper YSi": 4.4}}, "structure": {"about": "The relaxed slab. Its first 12 atoms and its next 12 are perfect crystal, which the lower and the upper lead continue.", "cell_A": [[4.3321, 0.0, 0.0], [0.0, 7.6332, 0.0], [0.0, 0.0, 38.0]], "atoms_A": [["Cu", 2.803, 5.089, 8.568], ["Cu", 0.636, 6.361, 8.568], ["Cu", 2.803, 0.0, 8.568], ["Cu", 0.636, 1.272, 8.568], ["Cu", 2.803, 2.544, 8.568], ["Cu", 0.636, 3.817, 8.568], ["Cu", 3.503, 6.361, 6.5], ["Cu", 1.337, 0.0, 6.5], ["Cu", 3.503, 1.272, 6.5], ["Cu", 1.337, 2.544, 6.5], ["Cu", 3.503, 3.817, 6.5], ["Cu", 1.337, 5.089, 6.5], ["Si", 1.415, 3.145, 23.652], ["Si", 1.415, 6.962, 23.652], ["Y", 3.581, 1.237, 24.332], ["Y", 3.581, 5.054, 24.332], ["Y", 1.415, 3.145, 26.647], ["Y", 1.415, 6.962, 26.647], ["Si", 3.581, 1.237, 27.327], ["Si", 3.581, 5.054, 27.327], ["Si", 3.581, 3.145, 28.925], ["Si", 3.581, 6.962, 28.925], ["Y", 1.415, 1.237, 29.605], ["Y", 1.415, 5.054, 29.605], ["Cu", 3.578, 2.438, 14.546], ["Cu", 3.588, 5.065, 14.675], ["Cu", 3.575, 0.063, 14.55], ["Cu", 1.486, 2.511, 12.903], ["Cu", 3.674, 3.807, 12.609], ["Cu", 1.492, 5.067, 13.056], ["Cu", 3.677, 6.329, 12.611], ["Cu", 1.488, 7.625, 12.906], ["Cu", 3.669, 1.251, 12.5], ["Cu", 2.086, 3.815, 10.705], ["Cu", 4.281, 5.078, 10.6], ["Cu", 2.087, 6.343, 10.706], ["Cu", 4.284, 7.603, 10.573], ["Cu", 2.075, 1.263, 10.654], ["Cu", 4.282, 2.551, 10.572], ["Y", 1.413, 3.229, 16.033], ["Y", 1.411, 6.887, 16.034], ["Si", 3.579, 1.241, 16.721], ["Si", 3.579, 5.058, 16.96], ["Si", 3.58, 3.127, 18.403], ["Si", 3.58, 6.988, 18.406], ["Y", 1.414, 1.24, 19.007], ["Y", 1.414, 5.057, 19.067], ["Y", 3.581, 3.136, 21.377], ["Y", 3.582, 6.972, 21.378], ["Si", 1.415, 1.237, 22.048], ["Si", 1.415, 5.054, 22.064]]}, "run_times": ["r²SCAN relaxation of a bulk crystal, in our DFT code (1 atoms): 5 s on 8 vCPUs (AMD EPYC).", "r²SCAN relaxation of a bulk crystal, in our DFT code (4 atoms): 12 s on 16 vCPUs (AMD EPYC).", "r²SCAN relaxation of the bulk crystals on their common plane lattice, in our DFT code (1 atoms): 37 s on 16 vCPUs (Intel Xeon).", "search for the stack's forms with the learned potentials PET-MAD-XS and PET-MAD, 2 runs (54 atoms): 192 to 195 s each on 16 vCPUs (AMD EPYC, Intel Xeon).", "r²SCAN relaxation of the stack, in our DFT code, 6 runs (51 to 54 atoms): 73 to 445 s each on 16 vCPUs (AMD EPYC).", "r²SCAN single point of a strained bulk crystal, in our DFT code (1 atoms): 64 s on 16 vCPUs (AMD EPYC).", "r²SCAN single point, in our DFT code, 3 runs (24 to 51 atoms): 143 to 413 s each on 16 vCPUs (AMD EPYC).", "r²SCAN relaxation of one of the parted halves, in our DFT code, 2 runs (24 to 30 atoms): 21 to 42 s each on 16 vCPUs (AMD EPYC, Intel Xeon).", "PBEsol relaxation of a bulk crystal, in our DFT code (1 atoms): 5 s on 8 vCPUs (AMD EPYC).", "PBEsol relaxation of a bulk crystal, in our DFT code (4 atoms): 46 s on 16 vCPUs (Intel Xeon).", "PBEsol single point, in our DFT code, 3 runs (24 to 51 atoms): 85 to 192 s each on 16 vCPUs (AMD EPYC, Intel Xeon).", "RPBE relaxation of a bulk crystal, in our DFT code (1 atoms): 5 s on 8 vCPUs (AMD EPYC).", "RPBE relaxation of a bulk crystal, in our DFT code (4 atoms): 38 s on 16 vCPUs (Intel Xeon).", "RPBE single point, in our DFT code, 3 runs (24 to 51 atoms): 87 to 223 s each on 16 vCPUs (AMD EPYC).", "PBEsol single point of a strained bulk crystal, in our DFT code (1 atoms): 62 s on 16 vCPUs (Intel Xeon).", "RPBE single point of a strained bulk crystal, in our DFT code (1 atoms): 50 s on 16 vCPUs (Intel Xeon).", "r²SCAN transmission in our DFT code, 2 runs (101 atoms): 270 to 1,574 s each on 32 vCPUs (AMD EPYC).", "PBEsol transmission in our DFT code, 2 runs (101 atoms): 239 to 979 s each on 32 vCPUs (AMD EPYC).", "LAK transmission in our DFT code (101 atoms): 406 s on 32 vCPUs (AMD EPYC)."]}